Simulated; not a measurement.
{"material": "amorphous Zn₆₆Ga₁₇Ge₁₇ oxide", "nominal_atomic_percent": {"Ga": 7.54, "Ge": 7.54, "O": 55.65, "Zn": 29.27}, "how_its_cells_were_made": "The learned potential PET-MAD-S 1.6 cooled 6 melts of about 100 atoms (starting temperature 2600 to 3600 K) at 56 to 80 K/ps, with its pressure corrected to DFT's, to 45% of their starting temperature, and then to 300 K in a few ps. VASP, in r²SCAN+rVV10 without spin, then relaxed each glass's atoms and volume at 0 K. Springs kept the hot anions from pairing. So fast a quench leaves more disorder than a real glass has, and the composition may really crystallise or unmix.", "cell": "Number 6 of 6. One cell's values scatter about the glass's.", "atoms_in_the_cell": {"Ga": 8, "Ge": 8, "O": 58, "Zn": 30}, "structure": {"method": "A learned potential's quench, last relaxed in r²SCAN+rVV10 by our DFT code.", "cubic_cell_side_angstrom": 10.808, "positions_angstrom": {"Ga": [[1.68, 7.38, 2.37], [9.43, 7.27, 5.99], [6.98, 3.62, 2.61], [1.11, 9.12, 4.9], [7.19, 6.5, 3.7], [4.08, 1.31, 9.15], [1.55, 7.83, 7.51], [4.63, 7.29, 7.87]], "Ge": [[6.96, 1.82, 10.4], [1.29, 10.63, 9.15], [7.67, 7.5, 8.83], [3.38, 2.91, 4.93], [3.63, 10.74, 3.62], [7.26, 0.3, 7.47], [1.95, 3.37, 10.33], [10.64, 1.57, 3.95]], "O": [[5.63, 6.33, 4.58], [2.66, 10.46, 2.26], [2.98, 7.3, 8.61], [9.63, 1.12, 2.55], [7.1, 3.48, 9.25], [0.16, 7.24, 8.63], [8.22, 5.02, 3.12], [3.95, 0.76, 7.42], [1.9, 7.8, 0.57], [4.89, 8.94, 0.52], [7.72, 1.82, 6.82], [5.08, 9.71, 3.74], [2.0, 7.53, 5.66], [6.56, 7.18, 2.09], [1.8, 9.66, 7.74], [4.64, 8.18, 6.31], [7.6, 6.08, 9.97], [10.58, 8.69, 6.2], [2.75, 3.39, 1.06], [8.23, 6.92, 7.33], [1.98, 2.29, 5.79], [10.0, 3.84, 7.97], [4.7, 3.32, 6.05], [0.99, 2.39, 2.93], [6.41, 10.37, 6.13], [6.03, 8.13, 8.74], [7.39, 3.03, 0.92], [8.66, 10.13, 7.86], [3.03, 2.92, 8.99], [10.02, 2.75, 5.11], [2.81, 0.13, 9.99], [0.11, 0.14, 4.97], [5.13, 2.1, 10.47], [0.1, 9.88, 10.18], [3.44, 7.23, 2.87], [10.27, 5.74, 5.48], [7.09, 2.13, 3.64], [9.73, 7.38, 1.29], [4.53, 5.5, 0.05], [5.01, 5.45, 7.81], [0.46, 0.94, 7.99], [2.85, 4.44, 4.28], [9.99, 4.14, 0.76], [7.78, 9.66, 2.88], [0.54, 8.57, 3.26], [4.08, 1.62, 3.94], [8.15, 8.66, 10.1], [8.69, 1.45, 9.87], [0.73, 2.11, 10.43], [1.7, 4.89, 6.97], [5.34, 4.35, 2.46], [1.49, 5.01, 9.98], [0.92, 5.75, 2.87], [8.31, 7.74, 4.54], [6.99, 0.31, 0.63], [2.73, 10.16, 5.08], [7.42, 4.28, 5.89], [6.25, 0.46, 8.92]], "Zn": [[2.16, 0.6, 6.62], [4.51, 10.0, 6.57], [5.7, 5.12, 6.0], [6.13, 9.7, 10.16], [9.04, 4.39, 4.85], [2.88, 6.4, 10.33], [10.19, 2.27, 9.03], [4.04, 7.55, 4.64], [3.1, 9.53, 0.68], [10.15, 10.54, 6.74], [7.88, 7.28, 0.76], [5.85, 4.99, 9.57], [4.79, 6.18, 1.94], [4.64, 3.53, 0.89], [0.11, 7.88, 10.5], [6.52, 2.46, 5.41], [7.01, 9.41, 4.64], [10.52, 2.34, 1.3], [0.34, 5.35, 8.42], [8.46, 4.27, 10.51], [0.49, 3.41, 6.44], [1.9, 4.08, 2.63], [7.73, 0.75, 2.4], [5.94, 9.14, 2.07], [3.4, 4.26, 7.58], [8.08, 3.63, 7.57], [9.04, 10.38, 9.89], [10.01, 5.55, 2.01], [9.46, 8.68, 2.85], [1.42, 5.71, 5.08]]}}, "density": {"method": "The volume that VASP's r²SCAN+rVV10 gave after the learned potential's quench.", "known_error": "It was 4% from the measured density (root mean square) in 45 oxide glasses and dense films.", "g_per_cm3": 5.3}, "thermal_conductivity": {"method": "Calculated by the harmonic theory of Allen and Feldman, in r²SCAN+rVV10 without spin, by our plane-wave PAW DFT code. That relaxed the cell's atoms again at its volume, to 0.003 eV/Å, and found its force constants by perturbation theory, at 500 eV and Γ. They were interpolated to 4×4×4 wavevectors, with the long-ranged forces of the Born charges. A mode's diffusivity sums its couplings to the others by the heat flux, and we gave that sum's delta function a Gaussian's standard deviation of 0.94 meV, which is four spacings of the lower half of the modes. The modes have Bose–Einstein statistics, and the structure is frozen at every temperature. Anharmonicity, the long free paths of sound waves, any electrons' heat and a film's interfaces are left out.", "known_error": "It usually reads low, and it failed its check on films. For about 55 bulk oxide glasses at room temperature, it gave a median 0.8 of the measured value, and 0.65 to 1.1 for eight in ten. About a quarter of those were measured as diffusivities, which we multiplied by our own heat capacities. For 19 oxide and nitride films the median was 0.8 too, but that range was 0.5 to 1.6, and it predicted the changes between one laboratory's films no better than assuming none. In–Zn and In–Ga–Zn oxides read 0.45 to 0.75, and no oxide of Hf or Zr could be checked. Other temperatures are nearly unchecked, and the cold values can be much lower still, as Si₃N₄'s was at 100 K.", "at_300_k_w_per_m_k": 0.746, "along_x_y_and_z_at_300_k_w_per_m_k": [0.733, 0.762, 0.742], "by_temperature_w_per_m_k": {"100 K": 0.463, "150 K": 0.583, "200 K": 0.659, "250 K": 0.71, "300 K": 0.746, "400 K": 0.789, "500 K": 0.812, "600 K": 0.826}}, "dielectric_response": {"method": "Perturbation theory in r²SCAN+rVV10 by our DFT code, on a shifted 2×2×2 mesh, with the ions' part from the harmonic modes at Γ. One soft mode can dominate that part in a cell.", "known_error": "These weren't themselves checked against measurements. In 356 oxide cells both constants were a median 2% above those of a method in VASP, whose static constant erred by about 25% against measured oxides. That one was 1.6 to 1.8 times too high for five of nine films with much La or Zr, and only 0.4 to 0.6 of the four highest measured constants, those of Nb₂O₅, SrTa₂O₆, LaLuO₃ and a bismuth borate.", "electronic_dielectric_constant": 3.8, "static_dielectric_constant": 11.8, "mean_born_charges_e": {"Ga": 2.89, "Ge": 3.36, "O": -1.96, "Zn": 2.11}}, "run_times": ["r²SCAN+rVV10 relaxation, perturbation theory with a field and Allen–Feldman sums in our DFT code (104 atoms): 741 s on 16 vCPUs (AMD EPYC)."]}